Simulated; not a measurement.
{"formula": "HgGeS", "space_group": "P3m1", "property": "a calculation that gave no result", "of": {"calculation": "a switching path"}, "method": {"name": "a switching path, for the crystal as relaxed in r²SCAN+rVV10", "program": "The DFT code for the ground state"}, "notes": ["The remaining notes are on the crystal's structure and ground state.", "Without spin–orbit coupling, a narrow gap in r²SCAN+rVV10 of a compound of Sb, Te, Hg or Tl can be too wide as well as too narrow."], "structure": {"cell": {"a": 3.438, "c": 7.331}, "sites": [["Hg", "1a", 0, 0, 0], ["Ge", "1b", "1/3", "2/3", 0.3986], ["S", "1c", "2/3", "1/3", 0.5833]], "relaxed_in": "r²SCAN+rVV10", "starting_structure": "a calculated one from the Alexandria database"}, "ground_state": {"method": "r²SCAN+rVV10", "program": "dft", "energy_above_hull_meV_per_atom": 83, "magnetic_order": "none"}, "notes_on_the_results": {"notes": ["The polarisation would be the change from a reference, a non-polar structure halfway to the reversed crystal, and each near one that DFT was given couldn't be relaxed, or changed too far as it relaxed. The search went on to far references, which take a large shear, or a shift of over 1.2 Å for some atom or 0.56 Å as a root mean square, but any that DFT was given couldn't be relaxed, or changed too far as it relaxed."]}, "run_times": {"this_calculation": ["r²SCAN+rVV10 relaxation, 3 runs (3 atoms): from 10 s (9×9×9 k-mesh, 8 steps) to 44 s (252 k-points, 21 steps) on 4 vCPUs (AMD EPYC), summing to 83 s.", "r²SCAN+rVV10 relaxation, 3 runs (3 atoms): from 8 s (540 k-points, 6 steps) to 24 s (3,600 k-points, 6 steps) on 16 vCPUs, summing to 47 s.", "Together these used 18 vCPU-minutes."]}}